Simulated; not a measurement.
{"formula": "Co3In2S2", "space_group": "R-3m", "property": "a calculation that gave no result", "of": {"calculation": "small strains"}, "method": {"name": "small strains, for the crystal as relaxed in r²SCAN", "program": "The DFT code for the ground state"}, "notes": ["The remaining notes are on the crystal's structure and ground state.", "r²SCAN can give a metal moments that are too large, or that the real one lacks, and can choose the wrong order.", "r²SCAN puts the magnetic metals Cr, Fe and Co too low in energy beside many of their compounds, so this crystal's energy above the hull may be too high."], "caution": "The crystal's structure or ground state is in some doubt; see the notes after the results.", "structure": {"cell": {"a": 5.302, "c": 13.696}, "sites": [["Co", "9d", 0.5, 0, 0.5], ["In", "3a", 0, 0, 0], ["In", "3b", 0, 0, 0.5], ["S", "6c", 0, 0, 0.2779]], "relaxed_in": "r²SCAN", "starting_structure": "a measured one from the Crystallography Open Database"}, "ground_state": {"method": "r²SCAN", "program": "dft", "energy_above_hull_meV_per_atom": 74, "magnetic_order": "antiferromagnetic"}, "notes_on_the_results": {"notes": ["A strained cell's electrons did not reach self-consistency.", "The remaining notes are on the crystal's structure and ground state.", "In its magnetic order, a distortion strains the crystal by up to 0.6% and shifts atoms by up to 0.03 Å, which is averaged out in the structure that is given.", "The ground state's bands, in r²SCAN, touch or overlap only slightly, and that functional can close a real gap."]}, "run_times": {"this_calculation": ["r²SCAN relaxation in a fixed cell for the elastic constants, 3 runs (14 atoms, 10×10×10 k-mesh, spin-polarised): from 7.0 min to 8.7 min (both of those: 3 steps) on 16 vCPUs (AMD EPYC), summing to 23 min.", "r²SCAN relaxation in a fixed cell for the elastic constants, with its SCF unconverged, 4 runs (14 atoms, 10×10×10 k-mesh, spin-polarised): 6.2 to 18 min each on 16 vCPUs (AMD EPYC), summing to 48 min.", "Together these used 19 vCPU-hours."]}}